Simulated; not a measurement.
{"formula": "Si3N4", "crystal": "β-Si3N4", "space_group": "P6_3/m", "property": "how much a point defect lowers the lattice thermal conductivity", "of": {"defect": "Sc on Si's site", "site": "6h (0.1754, 0.406, 0.25)", "charge": -1, "unpaired_electrons": 0, "guest's_distance_from_that_site_in_r²SCAN_Å": 0.14, "masses_amu": {"Sc": 45.0, "Si": 28.1}, "1e20_per_cm3_as_percent_of_the_atoms": 0.1}, "series": ["Defects on Si's site in β-Si3N4, at a charge of −1, as scatterers of heat", "Sc on Si's site in β-Si3N4, at each charge, as a scatterer of heat", "Sc on Si's site in different crystals, at a charge of −1, as a scatterer of heat"], "method": {"programs": "VASP 6.6.1 for the forces, phono3py 4.13 for three-phonon scattering and the Boltzmann equation, FourPhonon 1.3 for four-phonon scattering, and our own scripts for the sum over the three lowest branches, isotope scattering (by Tamura's formula), relaxations, force constants and T-matrix", "steps": ["The defect's spin and starting structure were taken from a separate search of ours in VASP, among several structures. By that search's energies in r²SCAN, set against HSE06's band edges, this is its stable charge for Fermi levels from 0.95 to 5.76 eV above the valence-band top, in a gap of 5.77 eV.", "It was relaxed in r²SCAN in supercells of 84 and 210 sites, and from r²SCAN's structure in HSE06 and in PBEsol in 84, each at that method's own lattice constants, in a uniform background charge. Its distances and stretching constants are given for the large supercell in r²SCAN, and for the small one in the other two.", "In each of those, force constants were calculated for the guest and its first neighbours, and for any far-moved or spin-bearing atoms and their neighbours, by moves of ±0.02 Å, with symmetry used for equivalent atoms. In r²SCAN's small supercell that was done for the nearest 17 atoms, out to about the second neighbours, and every method takes the outer ones' part from there. HSE06 and PBEsol take the change from the small supercell to the large one from r²SCAN. Further out, to about 9 Å, the change in the force constants comes from the defect's strain and the pure crystal's third-order constants.", "Each phonon's rate of scattering is the T-matrix's, which holds to all orders for one defect in an endless crystal (after Mingo and others, 2010). It's averaged over the defect's orientations, multiplied by the concentration, and added to the phonon's other rates. A rate that is given for a frequency is a weighted mean over the phonons within about 12% of it, each scaled to it as the fourth power (or within about 20% and as the square, for the pure crystal's). So near a sharp resonance it can be far from the rate at that very frequency. Mass and bonds interfere, so their separate parts don't add up to the whole. A resonance here is a frequency at which one scattering channel's phase shift rises through an odd multiple of π/2, where that channel scatters as strongly as it can. It may be sharp or very broad, and is counted only if the shift goes on by at least 0.1π before it falls back. The shifts are found with the crystal's spectrum smoothed over about 0.2% of its highest frequency, so a resonance that needs a sharper feature of that spectrum, such as a flat band's edge, isn't counted. In 200 tests on coarser grids of frequencies and wavevectors, 96% gave the same result within 3%. In the others the lowest resonance moved by up to 60%, or was found on only one grid.", "The pure crystal was relaxed in each method, at 0 K and with no thermal expansion. HSE06's was relaxed in r²SCAN with the hybrid's change in the forces and stress added, as found in a supercell of 84 atoms.", "Its harmonic force constants come from moving each atom by ±0.02 Å, in r²SCAN in a supercell of 210 atoms. HSE06's and PBEsol's are those, plus the method's own difference from r²SCAN in 84 atoms. Each supercell has one k-point, away from Γ, and a cutoff of 420 eV. The dipoles' long-range part has VASP's Born charges in PBEsol, and the electronic permittivity in r²SCAN from our DFT code. It's multiplied by 1.01 in HSE06 and 0.93 in PBEsol, as fitted to their distant force constants.", "Its third- and fourth-order constants were fitted to the forces in small, randomly shaken supercells, in r²SCAN and in PBEsol. HSE06 has no fit of its own. It takes r²SCAN's, with the third order multiplied by 1.01, the ratio of the two methods' cubic forces in one shaken supercell.", "The conductivity is the lattice's alone, with three-phonon, four-phonon and natural isotope scattering, and is a mean over directions unless one is named. Relaxation times were summed over a mesh of 1,701 wavevectors, except in the three lowest branches, which our own script summed over 6,000 distinct ones that crowd towards Γ. There the three- and four-phonon rates are interpolated, with the three-phonon ones near Γ calculated on meshes two and four times as fine. For longer waves than were calculated, both are taken to fall as the square of the frequency. What the full solution of the Boltzmann equation adds to the relaxation times' result was taken from a mesh of 275 wavevectors, and the tunnelling between branches was added."], "known_error": "This method missed our pass mark against measurements at 300 K. For 11 impurities that give few free carriers, r²SCAN's added thermal resistivity is typically off by a factor of 1.6, either way, where the mark was 1.5. The worst three are off by 2.5 to 3, and the conductivity itself typically by 22%. Of 21 pairs of their samples that differ clearly, 15 are in the right order. A twelfth impurity gave no result. It's much worse for dopants that give free carriers. For five in Si, 3C-SiC and GaN, the measured added resistivity is typically four times r²SCAN's, and can be far more, probably because the carriers' own scattering is left out. So these values aren't those of a crystal with that many free carriers. The change in the force constants is cut off beyond the nearest atoms, in every method alike. Against r²SCAN's own forces for a frozen sound wave, on ten dopants, that put the bonds' part of the scattering off by about 10% in the middle of the acoustic band, and by a typical factor of 1.5 (2.7 at worst) at the lowest frequencies tested, either way. Against published calculations of 12 defects, r²SCAN's added resistivity is within 40% for nine. For three shallow dopants it's about two to four times smaller than theirs, which we haven't explained."}, "results": {"r²SCAN": {"mean_conductivity_at_300_K_without_free_carriers_W_per_m_K": {"pure": 208, "1e17 per cm³": 207, "1e18 per cm³": 201, "1e19 per cm³": 164, "1e20 per cm³": 84.4, "1e21 per cm³": 34.9}, "defects_per_cm3_that_lower_it_by": {"a tenth": 3.6e+18, "half": 5.6e+19}, "with_1e20_defects_per_cm3": {"fall_at_300_K_percent": 59, "added_thermal_resistivity_at_300_K_m_K_per_kW": 7.0, "conductivity_at_300_K_with_part_of_the_scattering_W_per_m_K": {"the change of mass alone": 179, "the change of the bonds alone": 93.4}, "other_conductivities_W_per_m_K": {"across c, at 300 K": {"pure": 143, "with_defects": 65.7}, "along c, at 300 K": {"pure": 337, "with_defects": 122}, "at 200 K": {"pure": 395, "with_defects": 123}, "at 400 K": {"pure": 137, "with_defects": 66.2}, "at 600 K": {"pure": 80.8, "with_defects": 47.6}, "with boundaries that limit free paths to 20 nm, at 300 K": {"pure": 25.1, "with_defects": 17.0}, "with boundaries that limit free paths to 100 nm, at 300 K": {"pure": 66.8, "with_defects": 30.6}, "with boundaries that limit free paths to 1000 nm, at 300 K": {"pure": 143, "with_defects": 49.4}}, "below_which_half_of_the_heat_is_carried_by_relaxation_times_at_300_K": {"frequency_THz": {"pure": 5.0}, "free_path_nm": {"pure": 260}}, "mean_scattering_rates_of_phonons_at_300_K_per_ns": {"2 THz": {"by_the_defects": 1.7, "by_their_mass_alone": 0.049, "by_their_bonds_alone": 1.4, "in_the_pure_crystal": 5.8}, "3 THz": {"by_the_defects": 27, "by_their_mass_alone": 0.35, "by_their_bonds_alone": 19, "in_the_pure_crystal": 13}, "4 THz": {"by_the_defects": 82, "by_their_mass_alone": 0.96, "by_their_bonds_alone": 39, "in_the_pure_crystal": 17}, "6 THz": {"by_the_defects": 210, "by_their_mass_alone": 8.5, "by_their_bonds_alone": 210, "in_the_pure_crystal": 37}, "8 THz": {"by_the_defects": 180, "by_their_mass_alone": 21, "by_their_bonds_alone": 170, "in_the_pure_crystal": 52}, "12 THz": {"by_the_defects": 130, "by_their_mass_alone": 19, "by_their_bonds_alone": 110, "in_the_pure_crystal": 86}}}, "lowest_resonance": {"frequency_THz": 4.9}, "the_guest's_neighbours": [{"to": "3 N", "distance_Å": 1.99, "stretching_constant_eV_per_Å2": 14.1}, {"to": "1 N", "distance_Å": 2.01, "stretching_constant_eV_per_Å2": 12.7}], "Si's_neighbours_in_the_pure_crystal": [{"to": "4 N", "distance_Å": 1.73, "stretching_constant_eV_per_Å2": 15.8}], "principal_stiffnesses_against_moving_that_atom_alone_eV_per_Å2": {"Sc": [20.2, 25.2, 30.8], "Si in the pure crystal": [33.6, 36.5, 38.8]}}, "HSE06": {"mean_conductivity_at_300_K_without_free_carriers_W_per_m_K": {"pure": 207, "1e17 per cm³": 207, "1e18 per cm³": 201, "1e19 per cm³": 164, "1e20 per cm³": 84.9, "1e21 per cm³": 35.2}, "defects_per_cm3_that_lower_it_by": {"a tenth": 3.7e+18, "half": 5.7e+19}, "with_1e20_defects_per_cm3": {"fall_at_300_K_percent": 59, "added_thermal_resistivity_at_300_K_m_K_per_kW": 7.0, "conductivity_at_300_K_with_part_of_the_scattering_W_per_m_K": {"the change of mass alone": 179, "the change of the bonds alone": 94.0}, "other_conductivities_W_per_m_K": {"across c, at 300 K": {"pure": 143, "with_defects": 66.1}, "along c, at 300 K": {"pure": 336, "with_defects": 122}, "at 200 K": {"pure": 391, "with_defects": 123}, "at 400 K": {"pure": 137, "with_defects": 66.8}, "at 600 K": {"pure": 81.0, "with_defects": 48.0}, "with boundaries that limit free paths to 20 nm, at 300 K": {"pure": 25.3, "with_defects": 17.2}, "with boundaries that limit free paths to 100 nm, at 300 K": {"pure": 67.2, "with_defects": 31.0}, "with boundaries that limit free paths to 1000 nm, at 300 K": {"pure": 143, "with_defects": 50.0}}, "below_which_half_of_the_heat_is_carried_by_relaxation_times_at_300_K": {"frequency_THz": {"pure": 5.0}, "free_path_nm": {"pure": 260}}, "mean_scattering_rates_of_phonons_at_300_K_per_ns": {"2 THz": {"by_the_defects": 1.6, "by_their_mass_alone": 0.049, "by_their_bonds_alone": 1.3, "in_the_pure_crystal": 6.0}, "3 THz": {"by_the_defects": 25, "by_their_mass_alone": 0.35, "by_their_bonds_alone": 18, "in_the_pure_crystal": 13}, "4 THz": {"by_the_defects": 78, "by_their_mass_alone": 0.96, "by_their_bonds_alone": 37, "in_the_pure_crystal": 17}, "6 THz": {"by_the_defects": 210, "by_their_mass_alone": 8.5, "by_their_bonds_alone": 200, "in_the_pure_crystal": 37}, "8 THz": {"by_the_defects": 180, "by_their_mass_alone": 21, "by_their_bonds_alone": 170, "in_the_pure_crystal": 53}, "12 THz": {"by_the_defects": 130, "by_their_mass_alone": 18, "by_their_bonds_alone": 110, "in_the_pure_crystal": 86}}}, "lowest_resonance": {"frequency_THz": 4.9}, "the_guest's_neighbours": [{"to": "3 N", "distance_Å": 1.98, "stretching_constant_eV_per_Å2": 14.2}, {"to": "1 N", "distance_Å": 2.0, "stretching_constant_eV_per_Å2": 12.7}], "Si's_neighbours_in_the_pure_crystal": [{"to": "4 N", "distance_Å": 1.73, "stretching_constant_eV_per_Å2": 16.1}], "principal_stiffnesses_against_moving_that_atom_alone_eV_per_Å2": {"Sc": [20.3, 25.4, 30.8], "Si in the pure crystal": [33.9, 37.0, 39.3]}}, "PBEsol": {"mean_conductivity_at_300_K_without_free_carriers_W_per_m_K": {"pure": 165, "1e17 per cm³": 164, "1e18 per cm³": 160, "1e19 per cm³": 133, "1e20 per cm³": 70.3, "1e21 per cm³": 28.9}, "defects_per_cm3_that_lower_it_by": {"a tenth": 4.2e+18, "half": 6.4e+19}, "with_1e20_defects_per_cm3": {"fall_at_300_K_percent": 57, "added_thermal_resistivity_at_300_K_m_K_per_kW": 8.2, "conductivity_at_300_K_with_part_of_the_scattering_W_per_m_K": {"the change of mass alone": 145, "the change of the bonds alone": 77.7}, "other_conductivities_W_per_m_K": {"across c, at 300 K": {"pure": 113, "with_defects": 54.2}, "along c, at 300 K": {"pure": 267, "with_defects": 102}, "at 200 K": {"pure": 306, "with_defects": 99.7}, "at 400 K": {"pure": 110, "with_defects": 55.6}, "at 600 K": {"pure": 65.5, "with_defects": 40.0}, "with boundaries that limit free paths to 20 nm, at 300 K": {"pure": 23.3, "with_defects": 16.0}, "with boundaries that limit free paths to 100 nm, at 300 K": {"pure": 59.0, "with_defects": 28.3}, "with boundaries that limit free paths to 1000 nm, at 300 K": {"pure": 118, "with_defects": 44.3}}, "below_which_half_of_the_heat_is_carried_by_relaxation_times_at_300_K": {"frequency_THz": {"pure": 4.9}, "free_path_nm": {"pure": 210}}, "mean_scattering_rates_of_phonons_at_300_K_per_ns": {"2 THz": {"by_the_defects": 2.4, "by_their_mass_alone": 0.06, "by_their_bonds_alone": 2.0, "in_the_pure_crystal": 7.8}, "3 THz": {"by_the_defects": 30, "by_their_mass_alone": 0.4, "by_their_bonds_alone": 20, "in_the_pure_crystal": 17}, "4 THz": {"by_the_defects": 110, "by_their_mass_alone": 1.1, "by_their_bonds_alone": 46, "in_the_pure_crystal": 21}, "6 THz": {"by_the_defects": 200, "by_their_mass_alone": 9.9, "by_their_bonds_alone": 200, "in_the_pure_crystal": 45}, "8 THz": {"by_the_defects": 170, "by_their_mass_alone": 18, "by_their_bonds_alone": 160, "in_the_pure_crystal": 66}, "12 THz": {"by_the_defects": 110, "by_their_mass_alone": 19, "by_their_bonds_alone": 94, "in_the_pure_crystal": 110}}}, "lowest_resonance": {"frequency_THz": 4.7}, "the_guest's_neighbours": [{"to": "3 N", "distance_Å": 1.98, "stretching_constant_eV_per_Å2": 13.8}, {"to": "1 N", "distance_Å": 2.0, "stretching_constant_eV_per_Å2": 12.2}], "Si's_neighbours_in_the_pure_crystal": [{"to": "4 N", "distance_Å": 1.74, "stretching_constant_eV_per_Å2": 15.6}], "principal_stiffnesses_against_moving_that_atom_alone_eV_per_Å2": {"Sc": [19.0, 24.4, 29.6], "Si in the pure crystal": [31.8, 35.1, 37.2]}}}, "agreement": "At 300 K, 1e20 of these defects per cm³ lower the mean conductivity by 59% in r²SCAN, 59% in HSE06 and 57% in PBEsol. So the methods agree closely on the added resistivity, whose largest value is 1.17 times the smallest. Beside that of the Si that it replaces, the guest's mean stiffness is 30% lower in r²SCAN, 31% lower in HSE06 and 30% lower in PBEsol. In every method the change of the bonds alone scatters more than that of mass. The lowest resonance is at 4.9 THz in r²SCAN, 4.9 THz in HSE06 and 4.7 THz in PBEsol.", "structure": {"host": {"cell_in_Å": {"r²SCAN": {"a": 7.605, "c": 2.906}, "HSE06": {"a": 7.598, "c": 2.902}, "PBEsol": {"a": 7.626, "c": 2.911}}, "sites_in_r²SCAN": [["Si", "6h", 0.1754, 0.406, 0.25], ["N", "2c", 0.3333, 0.6667, 0.25], ["N", "6h", 0.3303, 0.299, 0.25]], "starting_structure": "a measured one from the Crystallography Open Database"}, "the_guest's_place_in_r²SCAN_as_fractions_of_the_cell": [0.16, 0.41, 0.25], "nearby_atoms_in_r²SCAN_in_Å_from_the_guest_with_x_along_a_and_y_in_the_plane_of_a_and_b": [["Sc", 0.0, 0.0, 0.0], ["N", 0.39, 1.95, 0.0], ["N", -0.83, -0.57, 1.71], ["N", -0.83, -0.57, -1.71], ["N", 1.84, -0.79, 0.0], ["N", -2.39, 1.66, 0.0], ["Si", 0.11, -0.05, -2.97], ["Si", 0.11, -0.05, 2.97], ["Si", -1.04, 2.8, 0.0], ["Si", -2.15, -1.57, 1.51], ["Si", -2.15, -1.57, -1.51], ["Si", 1.97, 2.45, 0.0], ["Si", 2.58, -1.19, 1.45], ["Si", 2.58, -1.19, -1.45], ["N", -2.06, -2.47, 0.0]]}, "notes": {"on all the methods": ["These values are for this defect alone, spread at random, with no clusters or precipitates. The higher concentrations may be far more than the crystal can dissolve.", "A charged defect comes with free carriers or with other defects that balance its charge, and their own scattering is left out, as is any heat that carriers conduct. For a shallow dopant, the free carriers can scatter more than the dopant does.", "The charge's pull on the ions is included only within the supercell. In 16 tests in r²SCAN, carrying it on to 11 Å by Coulomb's law typically raised the added resistivity by about 10% (from −4 to +21%), so it's probably a little low here, unless other charges screen that pull. The rates at the lowest frequencies typically rose by half, and at most nearly threefold, while some others fell. In 56 more tests it moved the lowest resonance by over 10% in about a tenth, and at most by a factor of two.", "In r²SCAN the defect has less symmetry in the small supercell than in the large one. So where HSE06 and PBEsol split neighbours or stiffnesses that are alike in r²SCAN, that's probably their small supercell's doing.", "Spin–orbit coupling is left out.", "In r²SCAN, the added resistivity at 1e20 per cm³ changes by 1.2% without the finest mesh of wavevectors, by relaxation times, and by 1.7% if the second neighbours' own force constants come from the strain alone.", "Our conductivity of pure β-Si3N4 is about twice the measured one in r²SCAN and HSE06, and 1.5 times in PBEsol. Li and others (1999) found 69 W/(m K) across c and 180 along it, in single grains of a ceramic, and Tatsumi, Togo and Tanaka (arXiv:1612.08480), who quote that, calculated nearly the same. We haven't explained the gap, though fresh force constants in PBEsol gave our own value again within 5%. So our conductivities, and the shares by which defects lower them, may be much too high.", "The pure crystal's own force constants and scattering rates were calculated once beforehand, in 600 core-hours, which the runs below leave out.", "VASP prints its BRMIX warning once in a charged cell's first, rough run, since that starts from neutral atoms' density. That one is harmless."]}, "run_times": ["r²SCAN relaxation in VASP (84 atoms): 371 s on 16 vCPUs (AMD EPYC).", "r²SCAN force constants in VASP, 3 runs (84 atoms): 722 to 2,133 s each on 16 vCPUs (AMD EPYC, Intel Xeon).", "the change in the force constants, and the supercell's stability, 4 runs: 1 to 4 s each on 4 vCPUs (AMD EPYC, Intel Xeon).", "r²SCAN relaxation in VASP (210 atoms): 912 s on 32 vCPUs (Intel Xeon).", "r²SCAN force constants in VASP, 4 runs (210 atoms): 892 to 1,398 s each on 32 vCPUs (AMD EPYC).", "the T-matrix, and the Boltzmann equation in phono3py, 3 runs: 125 to 268 s each on 16 vCPUs (AMD EPYC, Intel Xeon).", "the scattering's phase shifts, for any resonances, 3 runs: 79 to 107 s each on 16 vCPUs (AMD EPYC, Intel Xeon).", "HSE06 relaxation in VASP (84 atoms): 331 s on 16 vCPUs (AMD EPYC).", "HSE06 force constants in VASP, 3 runs (84 atoms): 1,058 to 2,204 s each on 16 vCPUs (AMD EPYC, Intel Xeon).", "PBEsol relaxation in VASP (84 atoms): 132 s on 16 vCPUs (AMD EPYC).", "PBEsol force constants in VASP (84 atoms): 523 s on 16 vCPUs (Intel Xeon)."]}